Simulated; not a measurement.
{"kind": "a ferroelectric domain wall in a random alloy", "material": "Al₀.₈₃₃Sc₀.₀₈₃Y₀.₀₈₃N", "phase": "wurtzite (P6₃mc), whose non-polar parent has flat hexagonal layers. That phase is assumed, and needn't be the stable one, nor switch in practice", "condition": "on its own relaxed lattice", "wall": "180° wall on (11-20), the armchair inversion boundary", "method": "Plane-wave PAW DFT at 0 K, with no applied field and no zero-point energy, in the DFT code, whose builds are named with the runs below. The main method is r²SCAN+rVV10, on whose forces the structures were relaxed. The periodic cell has 240 sites and two walls, and is 24 Å long. It holds one random arrangement (number 1), with the guests spread evenly over the planes, and its lattice is the single domain's, relaxed in the host's shape. The wall's energy is the mean of four walls, from two cells in which the domains have changed places, so that the alloy's local preference for either domain cancels. One wall was then put at four places, 1.6 Å apart, which climbing elastic bands join, with the wall held flat, so that all the rows of atoms in one plane reverse together. A wall that moves row by row meets lower barriers. The learned potential PET-MAD proposed starts and steps. It relaxed 6 shaken copies of each single domain, 11 of each place of the wall and several starting paths for each band, and DFT tried the lowest. A copy of a single domain in which a row had reversed wasn't counted, though in a rich alloy one can be lower. The values in r²SCAN, PBEsol, LDA and HSE06 are single points on the main method's structures, stretched as each one's lattice of the pure host is, which tend to agree better than separate relaxations would. In a rich alloy the pure host's stretch leaves the other methods under stress. The DFT code's energies are on a shifted 2×2×1 k-mesh, at a cutoff of 540 eV (510 in HSE06). Its search for lower electronic states was on for each of those points, which were closed shells, without spin.", "numerical_checks": "One arrangement in a small cell is only a sample. Along one series of AlScN the wall's energy strayed from a smooth trend by up to about 20%. Barriers hold only for the cell that is named, since in AlN eight lone defects' effects on one changed by 100% of their mean size, on average, in a cell of twice the area.", "series": ["The 180° wall on (11-20), the armchair inversion boundary, in AlN alloyed with Sc and Y in the ratio 1:1, in arrangement 1, changing the share of its Al that is replaced", "The 180° wall on (11-20), the armchair inversion boundary, in AlN with about 17% of its Al replaced, in arrangement 1, changing the guests"], "lab_check": "No measured barrier or binding energy was found, nor any directly measured wall energy, so those are unchecked. The main method met five of six marks on walls' structure and gap, which were set beforehand. At GaN's (10-10) wall one domain's Ga layers lie 7.5 pm along c from the other's N layers, against a measured 8 ± 1 (7% less), and the wall expands by 4.7 pm, against 0 ± 4, which is the miss (1.7% of the planes' spacing; Labat et al., doi:10.1021/acsnano.5b03857). That plane is lower than (11-20), as is seen. The gap there is unchanged within 0.4%, where luminescence suggests a fall of 0.55% (arXiv:1607.04036). That met its mark only barely, so small changes of a gap shouldn't be trusted. In GaN with 31% Sc, the steps between facing columns are 2% larger for the metals, and 15% smaller for N, than those imaged in a film that its authors modelled at that share (arXiv:2312.08645).", "wall_energy_mJ_per_m2": {"r²SCAN+rVV10": 251, "r²SCAN": 239, "PBEsol": 238, "LDA": 252, "HSE06": 237}, "mean_barrier_of_the_three_steps_in_both_directions_mJ_per_m2": {"r²SCAN+rVV10": 236, "r²SCAN": 237, "PBEsol": 212, "LDA": 223, "HSE06": 233}, "agreement": "The methods agree on the sign of the wall's energy, and span 6% of the largest value. The methods agree on the sign of the mean barrier to one step of the wall, and span 11% of the largest value.", "frame": "The wall lies in the xy plane, with the domain A above it and B below, and a step moves it upwards, so that B grows. From the non-polar parent, A's cations are shifted against its anions towards +x, and B's towards −x, and at a 90° wall both towards +z as well. A row is a line of atoms along x.", "steps": [{"band": 1, "cations_in_the_rows_that_reverse": {"Al": 7, "Sc": 1}, "barrier_upwards_and_downwards_eV": {"r²SCAN+rVV10": [1.996, 1.75], "r²SCAN": [1.997, 1.759], "PBEsol": [1.806, 1.575], "LDA": [1.875, 1.631], "HSE06": [1.96, 1.722]}}, {"band": 2, "cations_in_the_rows_that_reverse": {"Al": 6, "Y": 1, "Sc": 1}, "barrier_upwards_and_downwards_eV": {"r²SCAN+rVV10": [1.201, 1.25], "r²SCAN": [1.211, 1.257], "PBEsol": [1.09, 1.138], "LDA": [1.128, 1.18], "HSE06": [1.189, 1.226]}}, {"band": 3, "cations_in_the_rows_that_reverse": {"Al": 7, "Y": 1}, "barrier_upwards_and_downwards_eV": {"r²SCAN+rVV10": [1.69, 1.977], "r²SCAN": [1.711, 1.988], "PBEsol": [1.529, 1.785], "LDA": [1.573, 1.845], "HSE06": [1.678, 1.963]}}], "in_r²SCAN+rVV10": {"lattice_Å": {"a": 3.203, "c": 5.034}, "shift_between_the_domains_as_a_share_of_the_pure_host's": 0.967, "wall's_area_in_the_cell_Å2": 111.7, "pure_host's_wall_energy_mJ_per_m2": 299, "bonds_and_charges": {"about": "An ion's neighbours are the counter-ions within 1.27 times the mean of its three shortest bonds.", "in_a_single_domain": {"Al": {"ions_by_number_of_neighbours": {"4": 100}, "shortest_mean_longest_bond_Å": [1.822, 1.907, 2.03], "least_and_most_Bader_charge": [2.48, 2.5]}, "N": {"least_and_most_Bader_charge": [-2.5, -1.98]}, "Sc": {"ions_by_number_of_neighbours": {"4": 10}, "shortest_mean_longest_bond_Å": [1.99, 2.063, 2.126], "least_and_most_Bader_charge": [1.84, 1.9]}, "Y": {"ions_by_number_of_neighbours": {"4": 8, "5": 2}, "shortest_mean_longest_bond_Å": [2.14, 2.218, 2.737], "least_and_most_Bader_charge": [1.95, 1.98]}}, "within_2.9_Å_of_the_walls": {"Al": {"ions_by_number_of_neighbours": {"4": 54}, "shortest_mean_longest_bond_Å": [1.806, 1.901, 2.015], "least_and_most_Bader_charge": [2.49, 2.5]}, "N": {"least_and_most_Bader_charge": [-2.51, -1.97]}, "Sc": {"ions_by_number_of_neighbours": {"4": 5}, "shortest_mean_longest_bond_Å": [1.976, 2.053, 2.143], "least_and_most_Bader_charge": [1.83, 1.89]}, "Y": {"ions_by_number_of_neighbours": {"4": 2, "5": 3}, "shortest_mean_longest_bond_Å": [2.122, 2.258, 2.769], "least_and_most_Bader_charge": [1.96, 1.98]}}}}, "gap_on_the_k-mesh,_which_misses_Γ,_in_a_single_domain_and_with_the_walls_eV": {"r²SCAN+rVV10": [4.14, 4.01], "HSE06": [5.02, 4.92]}, "structure_in_r²SCAN+rVV10": {"about": "The atoms within 2.9 Å of the plane where the domains were joined, in Å.", "cell": [[10.068, 0.0, 0.0], [0.0, 11.095, 0.0], [-0.022, 2.824, 24.078]], "atoms": ["Al -0.245 4.543 -2.444", "Al 2.184 6.389 -2.378", "N 0.287 6.378 -2.391", "N 2.752 4.542 -2.428", "Al -0.285 10.097 -2.382", "Al 2.180 0.839 -2.454", "N 0.295 0.834 -2.482", "N 2.656 10.114 -2.407", "Sc 4.864 4.501 -2.426", "Al 7.373 6.381 -2.362", "N 5.508 6.387 -2.161", "N 7.898 4.570 -2.491", "Y 4.883 10.140 -2.473", "Al 7.408 0.944 -2.545", "N 5.546 1.089 -2.635", "N 7.828 10.111 -2.350", "Al -0.129 1.823 -0.912", "Al 2.193 3.627 -0.842", "N 0.295 3.655 -0.849", "N 2.663 1.782 -0.852", "Al -0.195 7.330 -0.829", "Al 2.204 9.110 -0.874", "N 0.286 9.150 -0.855", "N 2.753 7.300 -0.826", "Sc 4.780 1.796 -0.917", "Al 7.447 3.659 -0.878", "N 5.544 3.611 -0.757", "N 8.032 1.922 -1.098", "Al 4.703 7.287 -0.756", "Al 7.302 9.006 -0.822", "N 5.403 8.952 -0.739", "N 7.988 7.278 -0.855", "Al 0.436 10.062 0.798", "Al 2.812 0.738 0.775", "N 0.072 0.850 0.796", "N 2.348 10.011 0.797", "Al 0.372 4.557 0.843", "Al 2.838 6.380 0.867", "N -0.077 6.382 0.845", "N 2.327 4.546 0.837", "Al 5.428 9.906 0.839", "Y 7.864 0.828 0.771", "N 4.813 0.552 0.681", "N 7.330 9.869 0.815", "Sc 5.504 4.671 0.941", "Al 8.069 6.374 0.803", "N 4.709 6.518 0.913", "N 7.641 4.531 0.854", "Al 0.477 7.283 2.411", "Al 2.932 9.154 2.379", "N -0.228 9.039 2.243", "N 2.369 7.315 2.464", "Al 0.499 1.793 2.423", "Al 2.862 3.658 2.433", "N -0.087 3.619 2.448", "N 2.476 1.744 2.439", "Al 5.384 7.353 2.403", "Al 7.956 9.070 2.315", "N 4.840 9.163 2.451", "N 7.266 7.336 2.193", "Y 5.218 1.682 2.539", "Al 8.059 3.582 2.487", "N 4.704 3.766 2.556", "N 7.420 1.843 2.619"]}, "run_times": ["r²SCAN+rVV10 relaxation of the unit cell, with starts or steps proposed by the learned potential PET-MAD, and its Berry phases (4 atoms): 26 s on 8 vCPUs (AMD EPYC).", "r²SCAN+rVV10 relaxations and elastic bands of a clean wall in the DFT code, with starts or steps proposed by the learned potential PET-MAD (60 atoms): 322 s on 8 vCPUs (AMD EPYC).", "r²SCAN+rVV10 single points, with a search for lower electronic states (60 atoms): 61 s on 8 vCPUs (AMD EPYC).", "r²SCAN+rVV10 relaxations of the alloy's two single domains, in the DFT code, with starts or steps proposed by the learned potential PET-MAD (240 atoms): 442 s on 16 vCPUs (Intel Xeon 6975P-C).", "r²SCAN+rVV10 relaxations of the alloy with the wall at one place, in the DFT code, with starts or steps proposed by the learned potential PET-MAD, 5 runs (240 atoms): 196 to 377 s each on 16 vCPUs (AMD EPYC, Intel Xeon).", "r²SCAN+rVV10 elastic bands of one step of the wall, in the DFT code, with starts or steps proposed by the learned potential PET-MAD, 3 runs (240 atoms): 3,288 to 13,336 s each on 16 vCPUs (Intel Xeon).", "r²SCAN+rVV10 single points, with a search for lower electronic states (240 atoms): 3,167 s on 16 vCPUs (Intel Xeon).", "r²SCAN relaxation of the unit cell, with starts or steps proposed by the learned potential PET-MAD, and its Berry phases (4 atoms): 22 s on 8 vCPUs (AMD EPYC).", "r²SCAN single points, with a search for lower electronic states (240 atoms): 1,550 s on 16 vCPUs (Intel Xeon).", "PBEsol relaxation of the unit cell, with starts or steps proposed by the learned potential PET-MAD, and its Berry phases (4 atoms): 20 s on 8 vCPUs (AMD EPYC).", "PBEsol single points, with a search for lower electronic states (240 atoms): 294 s on 16 vCPUs (AMD EPYC).", "LDA relaxation of the unit cell, with starts or steps proposed by the learned potential PET-MAD, and its Berry phases (4 atoms): 17 s on 8 vCPUs (AMD EPYC).", "LDA single points, with a search for lower electronic states (240 atoms): 592 s on 16 vCPUs (Intel Xeon).", "HSE06 relaxation of the unit cell, with starts or steps proposed by the learned potential PET-MAD (4 atoms): 19 s on 8 vCPUs (AMD EPYC).", "HSE06 single points, with a search for lower electronic states (240 atoms): 13,886 s on 16 vCPUs (Intel Xeon)."]}